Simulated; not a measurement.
{"material": "amorphous B₆₈N₂₄Si₈ at 2.803 g/cm³", "family": "covalent amorphous films", "design": {"base": "B", "second": "N", "second_percent": 24, "third": "Si", "third_percent": 8, "fourth": null, "fourth_percent": 0, "packing": 98}, "nominal_atomic_percent": {"B": 68.0, "N": 24.0, "Si": 8.0}, "method": "Learned potentials (NEPs) cooled 6 melts of about 100 atoms (starting temperature 3300 to 4000 K) at 7.3 to 34 K/ps, at the design's density. Of several coolings of each, the amorphous one of lowest energy was annealed by the learned potential PET-MAD. The amorphous ones were 6 from NEP89. r²SCAN+rVV10 then relaxed each glass's atoms at 0 K. Springs hindered gas molecules from forming while it was hot, and where there is Si they also hinder any O from bonding to C or H. The density is an input. So fast a quench leaves far more dangling bonds than a real film has, and the composition may really crystallise or unmix. VASP then calculated the cells in r²SCAN+rVV10 at one k-point, without spin. A cell counts as relaxed if no force is over 0.15 eV/Å. A learned potential proposes how the ions follow a strain or a field, and directions in which it slides are pinned. That can leave one cell's modulus a fifth too high. The moduli are Voigt's averages, an upper bound. Neighbours are counted within 0.4 Å of the sum of their covalent radii but not across four-membered rings, and their means are over the atoms other than hydrogen. The mean bond length averages each kind of bond's median, and leaves out bonds to hydrogen. The formation energy is from the elements' crystals and molecules, whose runs had their own cutoff and k-meshes, with no correction. The electrons' responses are plain r²SCAN's. The spectrum is of independent electrons on a finer mesh, with the empty bands raised by HSE06's shift. The index is at 633 nm, from ε∞ in a finite field, with that spectrum's dispersion. A defect's absorption can pull a cell's index below √ε∞.", "check_against_measurements": {"summary": "Against measurements on deposited films, at their measured densities, this method's mean error, and its root-mean-square error in a change, were: Young's modulus 15% high and 31% (9 cases, and 4 with no value); index 31% high and 76% (10 cases, and 7 with no value); dielectric constant κ 4% low and 23% (13 cases, and 1 with no value). Over amorphous materials of all sorts, they were 1% high and 2% for 50 bond lengths, and 1% high and 13% for 53 coordination numbers. The index did no better than predicting no change. No formation energy or thermal conductivity was compared.", "properties": {"Young's modulus": {"bar": "missed, with an error in a change of 31%, against a bar of 22% and 143% for predicting no change", "least_change_taken_as_resolved": "37%"}, "dielectric constant κ": {"bar": "missed, with an error in a change of 23%, against a bar of 15% and 40% for predicting no change", "least_change_taken_as_resolved": "27%"}, "mean bond length": {"bar": "missed, with an error in a change of 2.7% among films, against a bar of 2% and 22% for predicting no change", "least_change_taken_as_resolved": "4%"}, "mean coordination number": {"bar": "missed, with an error in a change of 13% (15% among films), against a bar of 10% and 69% for predicting no change", "least_change_taken_as_resolved": "17%"}}, "failed": {"refractive index": "an error in a change of 76%, against a bar of 3.5% and 18% for predicting no change"}}, "density_g_per_cm3": {"mean": 2.803, "standard_error": 0.0, "cells": 6}, "youngs_modulus_gpa": {"mean": 390.513, "standard_error": 10.068, "cells": 6}, "mean_coordination": {"mean": 4.65, "standard_error": 0.044, "cells": 6}, "mean_bond_length_angstrom": {"mean": 1.73, "standard_error": 0.005, "cells": 6}, "formation_energy_ev_per_atom": {"mean": -0.235, "standard_error": 0.01, "cells": 6}, "pressure_gpa": {"mean": 3.297, "standard_error": 0.882, "cells": 6}, "reuss_lower_bound_on_youngs_modulus_gpa": 370.117, "neighbours": {"B": {"B": {"number": 3.51, "median_distance_angstrom": 1.768}, "N": {"number": 1.105, "median_distance_angstrom": 1.547}, "Si": {"number": 0.35, "median_distance_angstrom": 2.049}}, "N": {"B": {"number": 3.132, "median_distance_angstrom": 1.547}, "Si": {"number": 0.556, "median_distance_angstrom": 1.803}}, "Si": {"B": {"number": 2.979, "median_distance_angstrom": 2.049}, "N": {"number": 1.667, "median_distance_angstrom": 1.803}, "Si": {"number": 0.208, "median_distance_angstrom": 2.434}}}, "notes_on_the_results": {"remarks": ["Cell 1 gave no response to a field. The electrons didn't reach self-consistency.", "Cell 3 gave no response to a field. The electrons didn't reach self-consistency.", "Cell 4 gave no response to a field. Its ε∞ was very uneven or far too large, as a level in the gap can make it, and is left out.", "HSE06's highest filled and lowest empty levels at Γ, which may be a defect's, lie 0.81, 1.01, 0.75, 0.59 eV apart in the cells. It puts the six levels on each side of the gap 0.53 eV further apart, on average, than r²SCAN does."]}, "run_times": ["melt and quenches on learned NEPs in LAMMPS, and an anneal on PET-MAD-S 1.6, 6 runs (100 atoms): 3,194 to 3,347 s each on 4 vCPUs (Intel Xeon).", "r²SCAN+rVV10 relaxation in VASP, 6 runs (100 atoms): 292 to 1,314 s each on 16 vCPUs (AMD EPYC, Intel Xeon).", "r²SCAN response to a field in VASP, with no result, 2 runs: 2,661 to 3,892 s each on 16 vCPUs (AMD EPYC).", "r²SCAN+rVV10 elastic constants in VASP, 6 runs (100 atoms): 548 to 1,324 s each on 16 vCPUs (AMD EPYC, Intel Xeon).", "HSE06 levels in VASP, 4 runs (100 atoms): 46 to 59 s each on 16 vCPUs (AMD EPYC, Intel Xeon).", "r²SCAN optical spectrum in VASP, 4 runs (100 atoms): 218 to 269 s each on 16 vCPUs (AMD EPYC, Intel Xeon).", "r²SCAN response to a field in VASP, 2 runs (100 atoms): 374 to 901 s each on 16 vCPUs (AMD EPYC, Intel Xeon).", "r²SCAN+rVV10 force constants in VASP, 2 runs (100 atoms): 445 to 809 s each on 16 vCPUs (AMD EPYC, Intel Xeon)."]}